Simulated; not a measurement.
{"formula": "C6H26As2Mn3N8S6", "space_group": "P-1", "property": "relaxed structure and formation energy", "method": {"name": "r²SCAN+rVV10", "program": "dft", "known_error": "On molecular and organic crystals with hydrogen in our tests, none with a Hubbard U, it put 14 formation energies 0.1 eV per atom below their measured enthalpies, and made volumes 5% too small, on average. Its competing phases and elements may have used one too. Put on one zero, their energies agreed within 0.13 meV per atom in nine of ten, but about one magnetic run in fifty ended in another state."}, "notes": ["The hull is built from a list of measured and predicted phases of these elements, in the same method. Most of those were relaxed by a learned potential and then loosely by DFT, which in a few left the potential's cell as it was.", "In our tests the cohesive energies of 22 transition metals missed by 0.4 eV per atom on average, and a compound carries its elements' errors in proportion.", "The formation energy leaves out zero-point energy, which matters with so much hydrogen, and in our tests those of compounds rich in N–H bonds lay 0.06 to 0.19 eV per atom below their measured enthalpies.", "An organic compound can lie far above the hull and still keep, since its bonds change only over high barriers.", "The groups are judged by their atoms' distances, and leave out bonds to metals.", "A label such as Mn1 counts that element's sites, in the structure's order.", "Our list of phases has no other structure of this formula, so none was compared.", "Without a U, the gap in r²SCAN+rVV10 of a compound with moments on an open d shell can be several times too narrow.", "r²SCAN+rVV10 can choose the wrong magnetic order, or give one to a crystal that really has none."], "caution": "Some of these results are doubtful; see the notes after them.", "values": {"formation_energy_eV_per_atom": -0.284, "energy_above_hull_meV_per_atom": 116, "cohesive_energy_eV_per_atom": 3.82, "band_gap_eV": 1.7, "gap_is_direct": false, "least_direct_gap_eV": 1.84, "density_g_per_cm3": 2.21, "volume_Å3_per_atom": 10.57, "magnetic_order": "ferrimagnetic", "kind_of_order_is_decided_in_this_method": false, "net_moment_μB_per_formula_unit": 5.0, "covalent_groups_of_non_metals_per_formula_unit": {"C6H18N4": 1, "AsS3": 2, "N2H4": 2}, "dimensions_of_bonding": 3, "is_polar": false, "nearest_neighbours_Å": {"N–H": 1.02, "C–H": 1.09, "Mn–N": 2.22, "As–S": 2.25}, "neighbours": {"Mn1 and Mn2": "2 N at 2.24 to 2.29 Å (180° apart) and 4 S at 2.52 to 2.62 Å [MnN₂S₄ octahedron, angles 82 to 98°]", "Mn3": "4 N (2 at 2.22 and 2 at 2.26 Å) and 2 S at 2.70 Å [MnN₄S₂ octahedron, angles 80 to 100°]", "C1, C2 and C3": "2 H at 1.09 to 1.10 Å (107 to 109° apart), 1 N at 1.47 Å and 1 C at 1.52 Å (N–C–C 109 to 114°)", "As": "3 S (1 at 2.25 and 2 at 2.26 Å) [AsS₃ trigonal pyramid]", "N1 and N2": "2 H at 1.02 Å (109 to 111° apart), 1 N at 1.44 Å and 1 Mn at 2.24 to 2.29 Å (N–N–Mn 111 to 113°)", "N3": "1 H at 1.02 Å, 2 C at 1.47 Å (C–N–C 114°) and 1 Mn at 2.26 Å", "N4": "2 H at 1.03 Å (107° apart), 1 C at 1.47 Å and 1 Mn at 2.22 Å (C–N–Mn 108°)", "H1, H12 and H13": "1 N at 1.02 to 1.03 Å, facing 1 S at 2.34 to 2.48 Å (N–H···S 137 to 162°)", "H2, H3, H4, H5, H9 and H11": "1 C at 1.09 to 1.10 Å", "H6 and H10": "1 N at 1.02 Å", "H7 and H8": "1 N at 1.02 Å, facing 1 S at 2.53 to 2.55 Å (N–H···S 140 to 148°)", "S1 and S3": "1 As at 2.25 to 2.26 Å and 2 Mn at 2.60 to 2.70 Å", "S2": "1 As at 2.26 Å and 1 Mn at 2.52 Å (As–S–Mn 90°)"}, "shortest_distances_of_other_pairs_Å": {"Mn–C": 3.01, "Mn–Mn": 3.97}, "lowest_mixture_of_other_formulas": [{"formula": "Mn3(NH3)8(AsS4)2", "space_group": "P-1", "share_of_atoms": 0.353, "formation_energy_eV_per_atom": -0.456}, {"formula": "NH3", "space_group": "P2_13", "share_of_atoms": 0.22, "formation_energy_eV_per_atom": -0.365, "structure_is_from": "the Materials Project"}, {"formula": "(NH4)2S", "space_group": "Fm-3m", "share_of_atoms": 0.216, "formation_energy_eV_per_atom": -0.377, "structure_is_from": "OQMD"}, {"formula": "C", "share_of_atoms": 0.118}, {"formula": "MnS", "space_group": "F-43m", "share_of_atoms": 0.071, "formation_energy_eV_per_atom": -1.103, "structure_is_from": "the Materials Project"}, {"formula": "As", "share_of_atoms": 0.024}], "energy_above_that_mixture_meV_per_atom": 116}, "measured": ["Measured at an unlisted temperature: a = 7.787 Å, b = 8.090 Å, c = 10.072 Å, α = 74.27°, β = 70.54° and γ = 74.43° (Han et al., RSC Advances, 2018; COD 7231614). The relaxed volume is 4.5% smaller. In the measured cell, the relaxed fractional coordinates put every atom but H within 0.10 Å of its measured place, and every H within 0.23 Å. A measured place of H is often rough, above all where it was found with X-rays, which hardly see H and put it too near the atom that it is bonded to.", "Measured: volume 11.07 Å³/atom (293 K, diffraction)."], "structure": {"cell": {"a": 7.681, "b": 7.938, "c": 9.897, "alpha": 74.47, "beta": 70.98, "gamma": 74.62}, "sites": [["Mn", "1a", 0, 0, 0], ["Mn", "1c", 0, 0.5, 0], ["Mn", "1f", 0.5, 0, 0.5], ["C", "2i", 0.0941, 0.97, 0.5179], ["C", "2i", 0.1613, 0.2741, 0.4409], ["C", "2i", 0.3242, 0.3715, 0.3749], ["As", "2i", 0.3777, 0.2, 0.8599], ["N", "2i", 0.1436, 0.7492, 0.1206], ["N", "2i", 0.2236, 0.6155, 0.0326], ["N", "2i", 0.2304, 0.0846, 0.4318], ["N", "2i", 0.4686, 0.2941, 0.4538], ["H", "2i", 0.0418, 0.6997, 0.2073], ["H", "2i", 0.0739, 0.9645, 0.6337], ["H", "2i", 0.0519, 0.3384, 0.3846], ["H", "2i", 0.1028, 0.2817, 0.5564], ["H", "2i", 0.1588, 0.8353, 0.4978], ["H", "2i", 0.2429, 0.7774, 0.1547], ["H", "2i", 0.2631, 0.0777, 0.3242], ["H", "2i", 0.2936, 0.678, 0.9326], ["H", "2i", 0.2723, 0.5142, 0.3756], ["H", "2i", 0.3172, 0.5155, 0.0752], ["H", "2i", 0.3891, 0.3551, 0.2617], ["H", "2i", 0.4144, 0.6533, 0.6057], ["H", "2i", 0.4195, 0.3398, 0.5496], ["S", "2i", 0.1723, 0.1783, 0.0844], ["S", "2i", 0.2171, 0.4554, 0.7532], ["S", "2i", 0.3072, 0.9897, 0.7831]], "relaxed_in": "r²SCAN+rVV10", "before_relaxation": {"source": "a measured one from the Crystallography Open Database", "space_group": "P-1", "cell": {"a": 7.787, "b": 8.09, "c": 10.072, "alpha": 74.27, "beta": 70.54, "gamma": 74.43}, "sites": [["Mn", "1a", 0, 0, 0], ["Mn", "1c", 0, 0.5, 0], ["Mn", "1f", 0.5, 0, 0.5], ["C", "2i", 0.09, 0.97, 0.524], ["C", "2i", 0.166, 0.273, 0.4432], ["C", "2i", 0.325, 0.365, 0.378], ["As", "2i", 0.3847, 0.1984, 0.861], ["N", "2i", 0.138, 0.7491, 0.1205], ["N", "2i", 0.211, 0.621, 0.0338], ["N", "2i", 0.2272, 0.0819, 0.4347], ["N", "2i", 0.4662, 0.2939, 0.4508], ["H", "2i", 0.055, 0.7092, 0.2018], ["H", "2i", 0.0605, 0.9763, 0.6243], ["H", "2i", 0.0716, 0.3279, 0.3934], ["H", "2i", 0.1123, 0.284, 0.5429], ["H", "2i", 0.143, 0.8489, 0.5153], ["H", "2i", 0.2305, 0.7701, 0.1449], ["H", "2i", 0.2543, 0.0732, 0.3414], ["H", "2i", 0.2779, 0.67, 0.9471], ["H", "2i", 0.2805, 0.4881, 0.3812], ["H", "2i", 0.2901, 0.5343, 0.0735], ["H", "2i", 0.3774, 0.3549, 0.2779], ["H", "2i", 0.4261, 0.6743, 0.6052], ["H", "2i", 0.433, 0.334, 0.5327], ["S", "2i", 0.1648, 0.1781, 0.0878], ["S", "2i", 0.2216, 0.4582, 0.753], ["S", "2i", 0.3052, 0.9891, 0.7828]]}}, "notes_on_the_results": {"notes": ["DFT reaches this structure both by itself and after a learned potential has taken the relaxation's first steps. No distortion of lower symmetry was looked for, except any that an order of spins or orbitals brings, so the crystal may be unstable against one.", "Through its 2 N and 4 S, Mn1 shares edges with 2 As, and corners with 4 Mn (Mn–S–Mn 99 to 154°). Through its 2 N and 4 S, Mn2 shares edges with 2 As, and corners with 2 Mn (Mn–S–Mn 99°). Through its 4 N and 2 S, Mn3 shares corners with 2 Mn (Mn–S–Mn 154°) and 2 As. Through its 3 S, As shares edges with 2 Mn, and a corner with 1 Mn. That count leaves out C.", "The formation energy is relative to antiferromagnetic δ-Mn (lower in r²SCAN+rVV10 than its usual form), graphite, grey As, N₂ molecules, H₂ molecules and orthorhombic S₈.", "The MnS in the mixture lies 13 meV per atom below its usual form, which is in space group Fm-3m (COD 9008675).", "The relaxed crystal is itself among the listed phases, and the Materials Project or the COD lists a sample in its space group.", "The magnetic order is undecided, since the lowest states are too close to rank with confidence.", "The gap depends on the order: in r²SCAN+rVV10 and on the same k-points, another state, with opposed spins and no net moment, has a gap that is 0.11 eV wider.", "The band gap runs from the top of the valence bands at Γ in the majority spin to the bottom of the conduction bands at the zone-boundary point k = (0, 0, 0.5) in the other. The least direct gap within one spin lies at a point near k = (0, 0.03, 0.39). Here k is in the reciprocal axes of the conventional cell."]}, "run_times": {"relaxation_and_ground_state": ["The learned potential PET-OMat, first guess at the structure, which DFT may not use (51 atoms): 20 s on 4 vCPUs (Intel Xeon).", "r²SCAN+rVV10 single point, 29 runs (spin-polarised): from 8 s (51 atoms, 12 k-points, light settings) to 1.8 min (102 atoms, 48 k-points) on 16 vCPUs (AMD EPYC), summing to 9.9 min.", "r²SCAN+rVV10 relaxation, 2 runs (51 atoms, spin-polarised, 9 steps): 30 s (12 k-points) and 39 s (18 k-points) on 16 vCPUs (AMD EPYC).", "r²SCAN+rVV10 single point with band energies, 3 runs (51 atoms, 96 k-points, spin-polarised): from 47 s (bands at 14 k-points) to 92 s (bands at 107 k-points) on 16 vCPUs (AMD EPYC), summing to 3.2 min.", "Together these used 3.8 vCPU-hours."]}}